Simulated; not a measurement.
{"formula": "WP4O12", "space_group": "C2/c", "property": "magnetic ordering temperature, exchange couplings and magnons", "method": {"name": "r²SCAN+U (U = 3 eV on W) fit to collinear orders' energies, with a classical Monte Carlo", "program": "The DFT code and UppASD 6.0.2", "known_error": "On oxides and fluorides with a U it was mostly too low, and came within a quarter of the measured ordering temperature for 7 of 9 in our first test but only 1 of 11 in a second, where it gave 0.1 to 2 times the measured one, and it was far too high for a ferromagnetic iodide."}, "notes": ["These values belong to the calculated collinear order, which may well not be the real one, and another order would have others.", "The couplings are from the energies of collinear orders, with the relaxed crystal held. 12 runs were made, in cells of up to 68 atoms. The k-meshes have 12 to 30 points.", "The magnons are from linear spin-wave theory without anisotropy.", "The Curie–Weiss temperature is much rougher than an ordering temperature, and can have the wrong sign where couplings compete.", "A coupling's neighbours are the number of such pairs that an atom of its first site has, on average.", "With the same couplings, quantum spins S would have mean-field and Curie–Weiss temperatures (S + 1)/S times as large as these classical ones.", "With a U the couplings and magnons may still be too strong. Classical spins order too low, which can hide that in the temperature.", "The values leave out spin–orbit coupling.", "The remaining notes are on the crystal's structure and ground state.", "The gap in r²SCAN+U may be too narrow, but a U on Mo or W can also open a gap in a crystal that is really a metal.", "The magnetic orders were compared without spin–orbit coupling, which is strong on W, and can change which is lowest.", "r²SCAN+U can choose the wrong magnetic order, or give one to a crystal that really has none."], "caution": "Some of these results are doubtful; see the notes after them.", "values": {"neel_temperature_K": 1.4, "mean_field_temperature_K": 3.3, "curie_weiss_temperature_K": -3.1, "model_keeps_the_order": true, "magnon_bandwidth_meV": 0.86, "fastest_magnon_speed_km_per_s": 0.63, "slowest_magnon_speed_km_per_s": 0.02, "mean_spins_with_what_they_induce_μB": {"W": 2.0}, "chief_couplings": [{"pair": "W–W", "distance_Å": 5.7, "neighbours": 2, "spins": "opposed", "J_meV": 0.01}, {"pair": "W–W", "distance_Å": 6.5, "neighbours": 4, "spins": "opposed", "J_meV": -0.21}, {"pair": "W–W", "distance_Å": 7.29, "neighbours": 2, "spins": "parallel", "J_meV": 0.01}, {"pair": "W–W", "distance_Å": 7.29, "neighbours": 2, "spins": "parallel", "J_meV": 0.0}]}, "structure": {"cell": {"a": 11.96, "b": 8.332, "c": 9.968, "beta": 118.09}, "sites": [["W", "4c", 0.25, 0.25, 0], ["P", "8f", -0.0128, 0.2385, 0.0251], ["P", "8f", 0.1798, 0.002, 0.6995], ["O", "8f", 0.0379, 0.3806, 0.4108], ["O", "8f", 0.0536, 0.0956, 0.1508], ["O", "8f", 0.0654, 0.245, 0.9394], ["O", "8f", 0.1428, 0.1495, 0.5875], ["O", "8f", 0.2224, 0.0611, 0.8586], ["O", "8f", 0.2255, 0.4023, 0.8216]], "relaxed_in": "r²SCAN+U (U = 3 eV on W)", "starting_structure": "a calculated one from the Materials Project"}, "ground_state": {"method": "r²SCAN+U", "program": "dft", "energy_above_hull_meV_per_atom": 34, "magnetic_order": "antiferromagnetic"}, "notes_on_the_results": {"notes": ["They are fitted to E = −Σ J e·e over pairs of unit vectors, so a positive J favours parallel spins. There are 5 couplings, out to 8.3 Å, which take in those of longer bonds. Of the couplings, 1 is too small to tell from none, and taken as none. The fit misses the energies by 0.00 meV per spin, where those energies span 0.86 meV per spin.", "All of one atom's couplings add up to: W +0.84 meV. In such a sum each counts as positive where it favours this order. In the model, parallel spins lie 0.82 meV per spin above this order, with the structure held.", "In the model this order is stable against every small turn, so no spiral, canting or other order lies lower.", "In one direction its order has next to no stiffness, since its layers or chains are hardly coupled or since couplings cancel, and a lone layer or chain of such spins never quite orders. So the Monte Carlo's figure is only an estimate: the temperature at which the order spreads across the finite sample that was simulated, or across one of its layers. Whether and where the real crystal orders would depend on its anisotropy and on quantum fluctuations, which are left out.", "The remaining notes are on the crystal's structure and ground state.", "Another structure of this formula, one from the Materials Project in space group C2/c too but with its atoms arranged differently, lies 24 meV per atom below the crystal."]}, "run_times": {"this_property": ["r²SCAN+U single point, 12 runs (spin-polarised): from 11 s (34 atoms, 30 k-points) to 35 s (68 atoms, 12 k-points) on 16 vCPUs (AMD EPYC), summing to 4.5 min.", "UppASD, classical Heisenberg Monte Carlo temperature scan with the model's ground state and spin waves (2 spins and 10 couplings per cell, supercells of some thousands of spins): 17 s on 16 vCPUs (Intel Xeon).", "Together these used 76 vCPU-minutes."]}}